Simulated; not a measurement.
{"formula": "Gd2Zr2O7", "space_group": "C2/m", "property": "band gap", "method": {"name": "HSE06, without phonons or spin–orbit coupling", "program": "dft"}, "notes": ["HSE06 with spin–orbit coupling isn't set up here for magnets.", "Coordinates of k are in the reciprocal axes of the conventional cell.", "The remaining notes are on the crystal's structure and ground state.", "r²SCAN can choose the wrong magnetic order, or give one to a crystal that really has none."], "caution": "The crystal's structure or ground state is in some doubt; see the notes after the results.", "structure": {"cell": {"a": 7.002, "b": 9.578, "c": 5.59, "beta": 99.97}, "sites": [["Gd", "4g", 0, 0.3083, 0], ["Zr", "4i", 0.256, 0, 0.4012], ["O", "2c", 0, 0, 0.5], ["O", "4i", 0.4423, 0, 0.7279], ["O", "8j", 0.2327, 0.1719, 0.2023]], "relaxed_in": "r²SCAN", "starting_structure": "a calculated one from the Alexandria database"}, "values": {"band_gap_eV": 5.79, "gap_type": "indirect", "valence_top_at": "zone-boundary point k = (0, 1, 0.5)", "conduction_bottom_at": "Γ", "least_direct_gap_eV": 5.88, "least_direct_gap_at": "Γ", "band_gap_with_spin_orbit_eV": null}, "ground_state": {"method": "r²SCAN", "program": "dft", "energy_above_hull_meV_per_atom": 117, "band_gap_eV": 4.65, "magnetic_order": "antiferromagnetic"}, "notes_on_the_results": {"notes": ["The remaining notes are on the crystal's structure and ground state.", "Another structure of this formula, one from the Materials Project in space group Fd-3m, lies 99 meV per atom below the crystal."], "on_the_method": {"known_error": "In our tests on crystals other than halides to which it gave 4 to 6 eV, HSE06 missed 14 measured band gaps by 0.4 eV on average, nearly always too narrow, and 28 edges of absorption by as much, either way."}}, "run_times": {"this_property": ["HSE06 single point with band energies (11 atoms, 30 k-points, bands at 5 k-points, spin-polarised): 38 s on 16 vCPUs (AMD EPYC)."]}}